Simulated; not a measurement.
{"step": "Al(Me-amd)Cl* → AlCl* + Me-amd*", "abbreviations": {"Me-amd": "N,N'-dimethylacetamidinate, C4H9N2"}, "face": "IrAl(110)", "about": "Part of a network of reactions for the thermal atomic layer deposition of IrAl on itself. The slab was cut from the crystal at rev-vdW-DF2's lattice (a = 3.006 Å), and is 6.5 Å thick, with its lowest 50% of atoms held and Al and Ir outermost. In rev-vdW-DF2 it had the lowest surface energy, by only 1 to 3%, of 8 endings of 5 low-index faces that aren't polar, each in its smallest cell, at chemical potentials midway between those of the film's equilibria with its two neighbouring solids. In rev-vdW-DF2's tests of this slab with Cl, CO and an adatom, a finer k-mesh than the energies' moved an energy of adsorption by up to 0.04 eV (2.2%), a wider cell (where the site was the same) by 0.02 eV (1.0%), and more held layers by 0.08 eV (4.1%), where the percentages are of those energies' mean size.", "method": "Plane-wave PAW DFT in our DFT code. rev-vdW-DF2 made the structures and vibrations, from starts that learned potentials proposed, and r²SCAN+rVV10, optB88-vdW and RPBE are single points on those structures. optB88-vdW is close kin to rev-vdW-DF2, so their agreement shows little, and RPBE has no dispersion, so it binds large fragments too weakly. A star marks what is adsorbed. Each fragment is alone in its cell on a clean face, where a film that grows is crowded and rough. Energies are electronic, with no zero-point energy unless they say so. The slab is Al32Ir32, with its lowest 32 atoms held, in a cell of 1.02 nm² by 25 Å, with a dipole correction. Its k-mesh is 2×2 shifted for structures and 3×3 for energies, which are extrapolated from a Gaussian smearing of 0.2 eV. Each energy had a search for lower electronic states. rev-vdW-DF2's also tested for a magnet, and the other methods have spin only where it found one. Wavenumbers are with the slab held still, so by the reduced mass the stretch of a bond to one of its atoms is too low, by up to about half where that atom is much the lighter. Reactants and products are each at their lowest found, and apart, from runs that aren't among those timed here. Atoms count as bonded within 1.22 times the sum of their covalent radii plus 0.1 Å, and hollows of different stacking aren't told apart.", "search": "The learned potential PET-MAD began 32 scans, and refined the lowest, which it also tried at 24 other places. Another learned potential climbed from 32 copies of the lowest tops. DFT tried 1 of the lowest paths, and a lower one may exist. Moves between sites and conformers are taken to be faster than the step. One calculator jumped between all these structures, which is the likely cause of any warning on its trajectory's energy.", "known_errors": ["Against 15 barriers of small molecules on Ru, Rh, Ir and NiAl, derived from measurements (three are those of functionals that match molecular beams, one of them RPBE), the mean absolute error was 0.41 eV (46% of the mean size) in rev-vdW-DF2, 0.50 (55%) in r²SCAN+rVV10, 0.35 (39%) in optB88-vdW and 0.16 (18%) in RPBE. On average rev-vdW-DF2 put the 7 from the gas 0.56 eV (77%) too low, the 5 splittings on the surface 0.29 eV (31%) too low and the 3 recombinations 0.28 eV (22%) too high. In rev-vdW-DF2, 29 differences between them of over 0.2 eV (0.87 on average) were 58% off, and 86% had the right sign. So rev-vdW-DF2 missed our pass mark (0.2 eV and 25%, with differences under 50% off and 85% right in sign). RPBE met it. Trends between faces are barely tested. No measured case had a halogen, a precursor or a large ligand, or was on Mo or a silicide.", "In all 26 whole reactions that were checked against tabulated enthalpies (of metal halides, carbonyls and RuO₄), all four methods put the way from the gaseous precursor to the film too far uphill, by a mean 1.6 to 1.9 eV a molecule (47% to 57% of the mean size). Their spread doesn't show this error, and how it's shared among the steps is unknown.", "A random 162 steps were searched again on PET-MAD alone, about three times as hard and from another seed. In rev-vdW-DF2 its top was over 0.1 eV lower (about 14% of a typical barrier) in 24, and that much higher in 11. Only 10 of the lower ones were converged saddles that lead to the products, and those were at most 0.5 eV lower.", "As a test of the program alone, VASP made r²SCAN+rVV10 single points on the same structures for 1099 steps of smaller fragments without spin. Its barriers differed from our DFT code's by a mean 0.004 eV (0.6% of their mean size), and by at most 0.03."], "outcome": "The top is a saddle that was converged on DFT's forces, with a negative curvature along its mode. DFT relaxations from its two sides gave the structures before and after it. Those could stop at 0.05 eV/Å, so either may be a shelf and no true minimum.", "top_above_the_reactants_eV": {"rev-vdW-DF2": 0.3, "r²SCAN+rVV10": 0.33, "optB88-vdW": 0.32, "RPBE": 0.25, "range": "0.08 eV, 27% of their mean size (0.03 eV without RPBE)"}, "reaction_energy_eV": {"rev-vdW-DF2": 0.16, "r²SCAN+rVV10": 0.14, "optB88-vdW": 0.26, "RPBE": -0.05, "range": "0.31 eV, 203% of their mean size (0.12 eV without RPBE)", "signs": "differ, but only by RPBE's"}, "rates": {"about": "By transition-state theory, at kT/h over the highest in free energy of the top and the two sides, with no tunnelling, diffusion or count of equivalent paths. Where two fragments meet, a constant is per site, and is to be multiplied by both coverages. The adsorbate's atoms vibrate harmonically on a rigid slab, with imaginary modes and those under 50 cm⁻¹ raised to that, which understates the entropy of what is loosely bound.", "°C": [200, 300, 400], "forward": {"rev-vdW-DF2_zero_point_change_to_the_top_eV": -0.01, "rev-vdW-DF2_prefactor_over_the_top_at_300_°C_per_s": "5.2e+12", "log10_rate_constant_per_s": {"rev-vdW-DF2": [9.7, 10.2, 10.6], "r²SCAN+rVV10": [9.3, 9.9, 10.3], "optB88-vdW": [9.4, 10.0, 10.5], "RPBE": [10.2, 10.6, 10.9], "range": [0.9, 0.7, 0.6], "range_without_RPBE": [0.4, 0.3, 0.3]}}, "backward": {"rev-vdW-DF2_zero_point_change_to_the_top_eV": -0.01, "rev-vdW-DF2_prefactor_over_the_top_at_300_°C_per_s": "8.2e+11", "log10_rate_constant_per_s": {"rev-vdW-DF2": [10.5, 10.8, 10.9], "r²SCAN+rVV10": [9.9, 10.3, 10.5], "optB88-vdW": [11.3, 11.4, 11.5], "RPBE": [8.8, 9.4, 9.7], "range": [2.5, 2.0, 1.8], "range_without_RPBE": [1.4, 1.1, 1.0]}}}, "in_rev-vdW-DF2": {"apart": {"Al(Me-amd)Cl*": "Al to 2 Al and 2 Ir; N to 1 Ir; N to 1 Al", "AlCl*": "Al to 2 Al and 2 Ir", "Me-amd*": "N to 1 Ir (×2)"}, "along_the_path": {"before": {"eV_against_the_top_on_the_structures_mesh": -0.3, "parting_Al1–N12_Å": 2.02, "bonded": "Al to 2 Al and 2 Ir; N to 1 Ir; N to 1 Al"}, "top": {"eV_against_the_top_on_the_structures_mesh": 0.0, "parting_Al1–N12_Å": 2.99, "bonded": "Al to 2 Al and 2 Ir; N to 1 Ir; N to 1 Al"}, "after": {"eV_against_the_top_on_the_structures_mesh": -0.14, "parting_Al1–N12_Å": 3.45, "bonded": "Al to 2 Al and 2 Ir; N to 1 Ir; N to 1 Al and 1 Ir"}}, "at_the_top": {"bonds_to_the_slab_Å": {"Al1–Ir(s)": [2.42, 2.46], "Al1–Al(s)": [2.81, 2.83], "N6–Ir(s)": [2.12], "N12–Al(s)": [2.02]}, "own_bonds_Å": {"C2–N6": 1.47, "N6–C7": 1.32, "C7–C8": 1.51, "C7–N12": 1.36, "N12–C13": 1.47, "Al1–Cl17": 2.13}, "bader_charge_e": 0.51, "bader_charges_e": {"Al1": 1.91, "C2": 0.31, "N6": -1.09, "C7": 1.0, "C8": 0.02, "N12": -1.3, "C13": 0.3, "Cl17": -0.82}, "work_function_eV": {"clean": 5.22, "with_it": 4.3}, "d_band_centre_of_the_bonded_atoms_when_clean_eV": -1.69, "largest_move_of_a_slab_atom_Å": 0.2, "wavenumbers_cm-1": "16i 51 65 92 106 120 152 169 195 199 212 227 246 257 285 316 395 463 526 543 556 616 808 953 1005 1021 1078 1091 1098 1121 1135 1332 1356 1370 1402 1412 1418 1429 1436 1459 1466 1504 2873 2918 2921 2954 2980 2996 3000 3016 3083", "structure_Å": "Al1 0.00 0.00 1.76; C2 5.31 -0.52 2.72; H3 5.70 0.31 2.11; H4 4.97 -0.09 3.67; H5 6.14 -1.22 2.90; N6 4.22 -1.17 1.98; C7 3.25 -1.75 2.66; C8 3.39 -2.03 4.13; H9 2.72 -1.39 4.73; H10 3.11 -3.07 4.33; H11 4.42 -1.89 4.48; N12 2.10 -2.11 2.03; C13 1.16 -2.93 2.81; H14 1.53 -3.95 2.96; H15 0.20 -2.98 2.26; H16 0.92 -2.47 3.78; Cl17 -0.16 0.17 3.88; Al(s) -1.75 1.20 -0.11; Al(s) 1.81 -1.42 0.15; Ir(s) 0.93 1.12 -0.17; Ir(s) -0.82 -1.30 -0.17; Ir(s) 4.42 -1.32 -0.13"}}, "run_times": ["a search for a fragment's poses with the learned potential PET-MAD (81 atoms): 461 s on 16 vCPUs (AMD EPYC).", "a search for a step's saddles with the learned potential PET-MAD (81 atoms): 1,185 s on 16 vCPUs (AMD EPYC).", "rev-vdW-DF2 search for a saddle and its ends in our DFT code, with the learned potential PET-MAD choosing the steps (81 atoms): 433 s on 16 vCPUs (AMD EPYC).", "rev-vdW-DF2 relaxation of a slab in our DFT code (64 atoms): 18 s on 16 vCPUs (AMD EPYC).", "rev-vdW-DF2 single point on a slab in our DFT code, with a search for lower electronic states, 3 runs (64 to 81 atoms): 13 to 407 s each on 16 vCPUs (AMD EPYC, Intel Xeon).", "r²SCAN+rVV10 single point on a slab in our DFT code, with a search for lower electronic states, 2 runs (64 to 81 atoms): 79 to 97 s each on 16 vCPUs (AMD EPYC).", "optB88-vdW single point on a slab in our DFT code, with a search for lower electronic states, 2 runs (64 to 81 atoms): 30 to 41 s each on 16 vCPUs (AMD EPYC).", "RPBE single point on a slab in our DFT code, with a search for lower electronic states, 2 runs (64 to 81 atoms): 19 to 68 s each on 16 vCPUs (AMD EPYC, Intel Xeon).", "searches for saddles and their ends with a learned potential, and not DFT (81 atoms): 9 s on one shared H100.", "rev-vdW-DF2 force constants of an adsorbate by finite differences in our DFT code, 3 runs (81 atoms): 356 to 725 s each on 16 vCPUs (AMD EPYC, Intel Xeon)."]}